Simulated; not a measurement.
{"series": "Core levels of the products of the adsorption of fluorinating gases on bare Mo(110)", "what_changes": "the gas", "about": "These values are gathered from the members' own records, and the series may have further members that aren't given here. A pair of members is compared in the methods that have both. The methods disagree on it if two put it in opposite orders, each by more than any stated margin, and it's otherwise too close to tell if one is within that margin. Signs are counted likewise. A percentage is null where the mean size is within the margin. Agreement between methods doesn't show that they're right.", "quantities": [{"quantity": "F 1s binding energy from the Fermi level, in eV", "methods_and_checks": ["Plane-wave PAW DFT in VASP 6.6.1, as the difference of total energies with and without a core hole, corrected on a surface for the hole's periodic images. Each functional takes the same structure, which r²SCAN+rVV10 in our DFT code relaxed, mostly from a learned potential's proposal. Each element's binding energies are tied to one measured line, so the functionals' agreement on their size shows little, and it's their changes between members that test them. The runs have a frozen core, and on our test molecules r²SCAN's 2p shifts of Al, Si, P and S were on average 6 to 7% larger than all-electron PySCF's, by up to 0.6 eV, and some metals' were off by as large a share or more. A small shift whose initial- and final-state parts nearly cancel can be off by a larger one. A member with unlike atoms of an element gives the sort that its note names. Unless the quantity names an element, that atom can be of another element from one member to the next, as the one that binds comes first. Outside metals each face has its own zero, its vacuum level, so a change of binding energy between faces includes that of their potentials, and spectra wouldn't show it as it stands. Members can differ in their site and coverage, and their own records have the known errors."], "members": [{"member": "HF", "note": "1s of F, bonded to 3 Mo of the surface; its sort is unchecked against measurements", "r²SCAN": 684.64, "RPBE": 684.58, "PBEsol": 684.71}, {"member": "F2", "note": "1s of F, bonded to 3 Mo of the surface; its sort is unchecked against measurements", "r²SCAN": 684.66, "RPBE": 684.6, "PBEsol": 684.73}, {"member": "NF3", "note": "1s of F, bonded to 3 Mo of the surface; its sort is unchecked against measurements", "r²SCAN": 684.73, "RPBE": 684.68, "PBEsol": 684.8}, {"member": "SF4", "note": "1s of F, bonded to 3 Mo of the surface; its sort is unchecked against measurements", "r²SCAN": 684.71, "RPBE": 684.64, "PBEsol": 684.77}, {"member": "SF6", "note": "1s of F, bonded to 3 Mo of the surface; its sort is unchecked against measurements", "r²SCAN": 684.66, "RPBE": 684.6, "PBEsol": 684.73}, {"member": "ClF3", "note": "1s of F, bonded to 3 Mo of the surface; its sort is unchecked against measurements", "r²SCAN": 684.63, "RPBE": 684.59, "PBEsol": 684.72}, {"member": "XeF2", "note": "1s of F, bonded to 3 Mo of the surface; its sort is unchecked against measurements", "r²SCAN": 684.69, "RPBE": 684.63, "PBEsol": 684.76}], "agreement": {"margin": 0.1, "all methods": {"on_each_member's_sign": {"agree": 7, "disagree": 0}, "on_each_pair's_order": {"agree": 0, "disagree": 0, "too_close_to_tell": 21}}, "RPBE against r²SCAN": {"on_each_member's_sign": {"agree": 7, "disagree": 0}, "on_each_pair's_order": {"agree": 0, "disagree": 0, "too_close_to_tell": 21}, "mean_difference": -0.0571, "mean_absolute_difference_as_percent_of_the_mean_size": 0.0, "mean_absolute_difference_in_changes_between_members_as_percent_of_their_mean_size": null}, "PBEsol against r²SCAN": {"on_each_member's_sign": {"agree": 7, "disagree": 0}, "on_each_pair's_order": {"agree": 0, "disagree": 0, "too_close_to_tell": 21}, "mean_difference": 0.0714, "mean_absolute_difference_as_percent_of_the_mean_size": 0.0, "mean_absolute_difference_in_changes_between_members_as_percent_of_their_mean_size": null}}}, {"quantity": "shift of the named atom's line from the free molecule's, in eV", "methods_and_checks": ["Plane-wave PAW DFT in VASP 6.6.1, as the difference of total energies with and without a core hole, corrected on a surface for the hole's periodic images. Each functional takes the same structure, which r²SCAN+rVV10 in our DFT code relaxed, mostly from a learned potential's proposal. Each element's binding energies are tied to one measured line, so the functionals' agreement on their size shows little, and it's their changes between members that test them. The runs have a frozen core, and on our test molecules r²SCAN's 2p shifts of Al, Si, P and S were on average 6 to 7% larger than all-electron PySCF's, by up to 0.6 eV, and some metals' were off by as large a share or more. A small shift whose initial- and final-state parts nearly cancel can be off by a larger one. A member with unlike atoms of an element gives the sort that its note names. Unless the quantity names an element, that atom can be of another element from one member to the next, as the one that binds comes first. Outside metals each face has its own zero, its vacuum level, so a change of binding energy between faces includes that of their potentials, and spectra wouldn't show it as it stands. Members can differ in their site and coverage, and their own records have the known errors."], "members": [{"member": "HF", "note": "1s of F, bonded to 3 Mo of the surface; counted from free HF's F bonded to H; its sort is unchecked against measurements", "r²SCAN": -5.04, "RPBE": -5.28, "PBEsol": -4.86}, {"member": "F2", "note": "1s of F, bonded to 3 Mo of the surface; counted from free F2's F bonded to F; its sort is unchecked against measurements", "r²SCAN": -7.45, "RPBE": -7.62, "PBEsol": -7.37}, {"member": "NF3", "note": "1s of F, bonded to 3 Mo of the surface; counted from free NF3's F bonded to N; its sort is unchecked against measurements", "r²SCAN": -5.43, "RPBE": -5.47, "PBEsol": -5.23}, {"member": "SF4", "note": "2p3/2 of S, bonded to 4 Mo of the surface; counted from free SF4's S bonded to 4 F; its sort is unchecked against measurements", "r²SCAN": -11.2, "RPBE": -10.87, "PBEsol": -10.53}, {"member": "SF6", "note": "2p3/2 of S, bonded to 4 Mo of the surface; counted from free SF6's S bonded to 6 F; its sort is unchecked against measurements", "r²SCAN": -13.93, "RPBE": -13.48, "PBEsol": -13.09}, {"member": "ClF3", "note": "2p3/2 of Cl, bonded to 3 Mo of the surface; counted from free ClF3's Cl bonded to 3 F; its sort is unchecked against measurements", "r²SCAN": -8.76, "RPBE": -8.61, "PBEsol": -8.38}, {"member": "XeF2", "note": "3d5/2 of Xe, bonded to Mo of the surface; counted from free XeF2's Xe bonded to 2 F; its sort is unchecked against measurements", "r²SCAN": -4.39, "RPBE": -4.43, "PBEsol": -4.3}], "agreement": {"margin": 0.1, "all methods": {"on_each_member's_sign": {"agree": 7, "disagree": 0}, "on_each_pair's_order": {"agree": 21, "disagree": 0}}, "RPBE against r²SCAN": {"on_each_member's_sign": {"agree": 7, "disagree": 0}, "on_each_pair's_order": {"agree": 21, "disagree": 0}, "mean_difference": 0.0629, "mean_absolute_difference_as_percent_of_the_mean_size": 2.5, "mean_absolute_difference_in_changes_between_members_as_percent_of_their_mean_size": 7.4}, "PBEsol against r²SCAN": {"on_each_member's_sign": {"agree": 7, "disagree": 0}, "on_each_pair's_order": {"agree": 21, "disagree": 0}, "mean_difference": 0.349, "mean_absolute_difference_as_percent_of_the_mean_size": 4.3, "mean_absolute_difference_in_changes_between_members_as_percent_of_their_mean_size": 8.2}}}, {"quantity": "shift from the substrate's own line, of a surface atom that the species has changed, in eV", "methods_and_checks": ["Plane-wave PAW DFT in VASP 6.6.1, as the difference of total energies with and without a core hole, corrected on a surface for the hole's periodic images. Each functional takes the same structure, which r²SCAN+rVV10 in our DFT code relaxed, mostly from a learned potential's proposal. Each element's binding energies are tied to one measured line, so the functionals' agreement on their size shows little, and it's their changes between members that test them. The runs have a frozen core, and on our test molecules r²SCAN's 2p shifts of Al, Si, P and S were on average 6 to 7% larger than all-electron PySCF's, by up to 0.6 eV, and some metals' were off by as large a share or more. A small shift whose initial- and final-state parts nearly cancel can be off by a larger one. A member with unlike atoms of an element gives the sort that its note names. Unless the quantity names an element, that atom can be of another element from one member to the next, as the one that binds comes first. Outside metals each face has its own zero, its vacuum level, so a change of binding energy between faces includes that of their potentials, and spectra wouldn't show it as it stands. Members can differ in their site and coverage, and their own records have the known errors."], "members": [{"member": "HF", "note": "3d5/2 of surface Mo bonded to H and 10 Mo, and to F of the species; its sort is unchecked against measurements", "r²SCAN": 0.04, "RPBE": 0.01, "PBEsol": 0.01}, {"member": "F2", "note": "3d5/2 of surface Mo bonded to 10 Mo, and to 2 F of the species; its sort is unchecked against measurements", "r²SCAN": 0.13, "RPBE": 0.1, "PBEsol": 0.12}, {"member": "NF3", "note": "3d5/2 of surface Mo bonded to 10 Mo, and to N of the species; its sort is unchecked against measurements", "r²SCAN": 0.03, "RPBE": 0.0, "PBEsol": -0.01}, {"member": "SF4", "note": "3d5/2 of surface Mo bonded to 10 Mo, and to 2 F of the species; its sort is unchecked against measurements", "r²SCAN": 0.03, "RPBE": 0.0, "PBEsol": 0.02}, {"member": "SF6", "note": "3d5/2 of surface Mo bonded to 10 Mo, and to 2 F of the species; its sort is unchecked against measurements", "r²SCAN": 0.09, "RPBE": 0.07, "PBEsol": 0.08}, {"member": "ClF3", "note": "3d5/2 of surface Mo bonded to 10 Mo, and to F of the species; its sort is unchecked against measurements", "r²SCAN": -0.03, "RPBE": -0.05, "PBEsol": -0.05}, {"member": "XeF2", "note": "3d5/2 of surface Mo bonded to 10 Mo, and to F of the species; its sort is unchecked against measurements", "r²SCAN": -0.1, "RPBE": -0.12, "PBEsol": -0.11}], "agreement": {"margin": 0.1, "all methods": {"on_each_member's_sign": {"agree": 0, "disagree": 0, "too_close_to_tell": 7}, "on_each_pair's_order": {"agree": 6, "disagree": 0, "too_close_to_tell": 15}}, "RPBE against r²SCAN": {"on_each_member's_sign": {"agree": 0, "disagree": 0, "too_close_to_tell": 7}, "on_each_pair's_order": {"agree": 7, "disagree": 0, "too_close_to_tell": 14}, "mean_difference": -0.0257, "mean_absolute_difference_as_percent_of_the_mean_size": null, "mean_absolute_difference_in_changes_between_members_as_percent_of_their_mean_size": null}, "PBEsol against r²SCAN": {"on_each_member's_sign": {"agree": 1, "disagree": 0, "too_close_to_tell": 6}, "on_each_pair's_order": {"agree": 6, "disagree": 0, "too_close_to_tell": 15}, "mean_difference": -0.0186, "mean_absolute_difference_as_percent_of_the_mean_size": null, "mean_absolute_difference_in_changes_between_members_as_percent_of_their_mean_size": null}}}, {"quantity": "S 2p3/2 binding energy from the Fermi level, in eV", "methods_and_checks": ["Plane-wave PAW DFT in VASP 6.6.1, as the difference of total energies with and without a core hole, corrected on a surface for the hole's periodic images. Each functional takes the same structure, which r²SCAN+rVV10 in our DFT code relaxed, mostly from a learned potential's proposal. Each element's binding energies are tied to one measured line, so the functionals' agreement on their size shows little, and it's their changes between members that test them. The runs have a frozen core, and on our test molecules r²SCAN's 2p shifts of Al, Si, P and S were on average 6 to 7% larger than all-electron PySCF's, by up to 0.6 eV, and some metals' were off by as large a share or more. A small shift whose initial- and final-state parts nearly cancel can be off by a larger one. A member with unlike atoms of an element gives the sort that its note names. Unless the quantity names an element, that atom can be of another element from one member to the next, as the one that binds comes first. Outside metals each face has its own zero, its vacuum level, so a change of binding energy between faces includes that of their potentials, and spectra wouldn't show it as it stands. Members can differ in their site and coverage, and their own records have the known errors."], "members": [{"member": "SF4", "note": "2p3/2 of S, bonded to 4 Mo of the surface; its sort is unchecked against measurements", "r²SCAN": 161.57, "RPBE": 161.68, "PBEsol": 161.78}, {"member": "SF6", "note": "2p3/2 of S, bonded to 4 Mo of the surface; its sort is unchecked against measurements", "r²SCAN": 161.53, "RPBE": 161.63, "PBEsol": 161.74}], "agreement": {"margin": 0.1, "all methods": {"on_each_member's_sign": {"agree": 2, "disagree": 0}, "on_each_pair's_order": {"agree": 0, "disagree": 0, "too_close_to_tell": 1}}, "RPBE against r²SCAN": {"on_each_member's_sign": {"agree": 2, "disagree": 0}, "on_each_pair's_order": {"agree": 0, "disagree": 0, "too_close_to_tell": 1}, "mean_difference": 0.105, "mean_absolute_difference_as_percent_of_the_mean_size": 0.1, "mean_absolute_difference_in_changes_between_members_as_percent_of_their_mean_size": null}, "PBEsol against r²SCAN": {"on_each_member's_sign": {"agree": 2, "disagree": 0}, "on_each_pair's_order": {"agree": 0, "disagree": 0, "too_close_to_tell": 1}, "mean_difference": 0.21, "mean_absolute_difference_as_percent_of_the_mean_size": 0.1, "mean_absolute_difference_in_changes_between_members_as_percent_of_their_mean_size": null}}}]}